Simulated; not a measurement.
{"series": "Reduction of M(IV) with 1 × ammonia, at a net charge of +4, to M(III), with no proton", "what_changes": "the element M", "about": "These values are gathered from the members' own records, and the series may have further members that aren't given here. A pair of members is compared in the methods that have both. The methods disagree on it if two put it in opposite orders, each by more than any stated margin, and it's otherwise too close to tell if one is within that margin. Signs are counted likewise. A percentage is null where the mean size is within the margin. Agreement between methods doesn't show that they're right.", "quantities": [{"quantity": "standard potential against the hydrogen electrode, in V, with 12 outer waters", "methods_and_checks": ["Single points in def2-TZVPD and SMD water, with any CCSD(T) in a local approximation (DLPNO) and near its basis limit, on B3LYP-D4's structures and vibrations of the lowest forms that a learned potential proposed, at 25 °C. Any CCSD(T) has ωB97M-V's outer waters. All methods share their arrangements, which scatter by about 6 kJ/mol a solute, so small differences between members may be chance. Against 76 potentials that were measured, or follow from measured constants, ωB97M-V's values with 12 outer waters were 0.20 V off on average (34% of their mean size), with a mean error of +0.12. The other methods' average misses were: PBE0-D3(BJ) 0.19, r²SCAN-D4 0.31, CCSD(T) 0.08 (on 12). Between like-charged cases that differ only in the ion or the ligand, the 104 changes were off by 35% of their measured mean size, and 96% of the 83 of 0.2 V or more had the right sign. Within one oxidation state, the 46 changes were off by 14% of their measured mean size, and 100% of the 35 of 0.2 V or more had the right sign. The check of ωB97M-V, whose marks were 0.3 V, 50% and 85%, was passed."], "members": [{"member": "Ti", "note": "[Ti(NH₃)(H₂O)₆]⁴⁺ + e⁻ ⇌ [Ti(NH₃)(H₂O)₅]³⁺ + H₂O.", "ωB97M-V": 1.2, "PBE0-D3(BJ)": 1.21, "r²SCAN-D4": 0.5}, {"member": "Ru", "note": "[Ru(NH₃)(H₂O)₅]⁴⁺ + e⁻ ⇌ [Ru(NH₃)(H₂O)₅]³⁺.", "ωB97M-V": 2.19, "PBE0-D3(BJ)": 1.84, "r²SCAN-D4": 1.33}, {"member": "Ce", "note": "[Ce(NH₃)(H₂O)₈]⁴⁺ + e⁻ ⇌ [Ce(NH₃)(H₂O)₈]³⁺.", "ωB97M-V": 2.25, "PBE0-D3(BJ)": 2.33, "r²SCAN-D4": 1.29}, {"member": "Ir", "note": "[Ir(NH₃)(H₂O)₅]⁴⁺ + e⁻ ⇌ [Ir(NH₃)(H₂O)₅]³⁺.", "ωB97M-V": 1.92, "PBE0-D3(BJ)": 1.66, "r²SCAN-D4": 1.26}], "agreement": {"margin": 0.05, "all methods": {"on_each_member's_sign": {"agree": 4, "disagree": 0}, "on_each_pair's_order": {"agree": 4, "disagree": 0, "too_close_to_tell": 2}}, "PBE0-D3(BJ) against ωB97M-V": {"on_each_member's_sign": {"agree": 4, "disagree": 0}, "on_each_pair's_order": {"agree": 6, "disagree": 0}, "mean_difference": -0.13, "mean_absolute_difference_as_percent_of_the_mean_size": 9.3, "mean_absolute_difference_in_changes_between_members_as_percent_of_their_mean_size": 45.6}, "r²SCAN-D4 against ωB97M-V": {"on_each_member's_sign": {"agree": 4, "disagree": 0}, "on_each_pair's_order": {"agree": 4, "disagree": 0, "too_close_to_tell": 2}, "mean_difference": -0.795, "mean_absolute_difference_as_percent_of_the_mean_size": 42.1, "mean_absolute_difference_in_changes_between_members_as_percent_of_their_mean_size": 31.0}}}, {"quantity": "standard potential against the hydrogen electrode, in V, with no outer waters", "methods_and_checks": ["Single points in def2-TZVPD and SMD water, with any CCSD(T) in a local approximation (DLPNO) and near its basis limit, on B3LYP-D4's structures and vibrations of the lowest forms that a learned potential proposed, at 25 °C. Each species' form was chosen by ωB97M-V, allowing for outer waters, and so needn't be its lowest without them, or in another method. Against 76 potentials that were measured, or follow from measured constants, ωB97M-V's values with no outer waters were 0.47 V off on average (83% of their mean size), with a mean error of +0.43. The other methods' average misses were: PBE0-D3(BJ) 0.36, r²SCAN-D4 0.27, LC-ωPBE-D3(BJ) 0.44, CCSD(T) 0.29 (on 12). Between like-charged cases that differ only in the ion or the ligand, the 104 changes were off by 29% of their measured mean size, and 99% of the 83 of 0.2 V or more had the right sign. Within one oxidation state, the 46 changes were off by 18% of their measured mean size, and 100% of the 35 of 0.2 V or more had the right sign. The check of ωB97M-V, whose marks were 0.3 V, 50% and 85%, was missed."], "members": [{"member": "Ti", "note": "[Ti(NH₃)(H₂O)₆]⁴⁺ + e⁻ ⇌ [Ti(NH₃)(H₂O)₅]³⁺ + H₂O.", "ωB97M-V": 2.45, "PBE0-D3(BJ)": 2.19, "r²SCAN-D4": 1.59, "LC-ωPBE-D3(BJ)": 2.47}, {"member": "Ru", "note": "[Ru(NH₃)(H₂O)₅]⁴⁺ + e⁻ ⇌ [Ru(NH₃)(H₂O)₅]³⁺.", "ωB97M-V": 3.2, "PBE0-D3(BJ)": 2.78, "r²SCAN-D4": 2.39, "LC-ωPBE-D3(BJ)": 2.93}, {"member": "Ce", "note": "[Ce(NH₃)(H₂O)₈]⁴⁺ + e⁻ ⇌ [Ce(NH₃)(H₂O)₈]³⁺.", "ωB97M-V": 2.76, "PBE0-D3(BJ)": 2.62, "r²SCAN-D4": 1.68, "LC-ωPBE-D3(BJ)": 3.07}, {"member": "Ir", "note": "[Ir(NH₃)(H₂O)₅]⁴⁺ + e⁻ ⇌ [Ir(NH₃)(H₂O)₅]³⁺.", "ωB97M-V": 3.31, "PBE0-D3(BJ)": 2.94, "r²SCAN-D4": 2.65, "LC-ωPBE-D3(BJ)": 2.99}], "agreement": {"margin": 0.05, "all methods": {"on_each_member's_sign": {"agree": 4, "disagree": 0}, "on_each_pair's_order": {"agree": 4, "disagree": 2}}, "PBE0-D3(BJ) against ωB97M-V": {"on_each_member's_sign": {"agree": 4, "disagree": 0}, "on_each_pair's_order": {"agree": 6, "disagree": 0}, "mean_difference": -0.298, "mean_absolute_difference_as_percent_of_the_mean_size": 10.2, "mean_absolute_difference_in_changes_between_members_as_percent_of_their_mean_size": 31.5}, "r²SCAN-D4 against ωB97M-V": {"on_each_member's_sign": {"agree": 4, "disagree": 0}, "on_each_pair's_order": {"agree": 6, "disagree": 0}, "mean_difference": -0.853, "mean_absolute_difference_as_percent_of_the_mean_size": 29.1, "mean_absolute_difference_in_changes_between_members_as_percent_of_their_mean_size": 43.4}, "LC-ωPBE-D3(BJ) against ωB97M-V": {"on_each_member's_sign": {"agree": 4, "disagree": 0}, "on_each_pair's_order": {"agree": 4, "disagree": 2}, "mean_difference": -0.065, "mean_absolute_difference_as_percent_of_the_mean_size": 7.8, "mean_absolute_difference_in_changes_between_members_as_percent_of_their_mean_size": 72.2}}}]}